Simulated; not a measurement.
{"formula": "C8H24AsInSi2", "space_group": "P-1", "property": "spin–orbit splittings at the band edges", "method": {"name": "r²SCAN with spin–orbit coupling", "program": "dft", "known_error": "In our tests on 11 semiconductors with no atom heavier than tellurium, r²SCAN's split-off energies were typically 5% under the measured ones (in Carrier and Wei, arXiv:cond-mat/0403409), while its gaps are usually too narrow, and its spin splittings have had only one test against measurement (Sakano et al., arXiv:1205.3005)."}, "notes": ["The bands, and so the gap, were made self-consistent with spin–orbit coupling, with no atom moved.", "The crystal has an inversion, which with time reversal keeps every level twofold, so no band's spins are split.", "Coordinates of k are in the reciprocal axes of the conventional cell.", "The remaining notes are on the crystal's structure and ground state.", "In a crystal of molecules, the gap in r²SCAN+rVV10 was typically 35 to 45% narrower than by G₀W₀ in our tests."], "values": {"r²SCAN_gap_without_the_coupling_eV": 4.13, "r²SCAN_gap_with_the_coupling_eV": 4.11, "valence_top_at": "zone-boundary point k = (0, 0, 0.5)", "conduction_bottom_at": "Γ", "valence_spin_splitting_meV": 0, "valence_spin_splitting_coefficient_α_eV_Å": 0, "conduction_spin_splitting_meV": 0, "conduction_spin_splitting_coefficient_α_eV_Å": 0}, "structure": {"cell": {"a": 9.16, "b": 9.203, "c": 9.591, "alpha": 78.12, "beta": 83.44, "gamma": 66.28}, "sites": [["In", "2i", 0.0507, 0.1658, 0.0694], ["Si", "2i", 0.192, 0.1189, 0.6454], ["Si", "2i", 0.252, 0.6816, 0.2535], ["C", "2i", 0.1214, 0.1545, 0.4607], ["C", "2i", 0.1296, 0.6136, 0.8698], ["C", "2i", 0.2289, 0.4842, 0.2917], ["C", "2i", 0.2566, 0.283, 0.6626], ["C", "2i", 0.3021, 0.122, 0.0773], ["C", "2i", 0.3195, 0.7163, 0.4162], ["C", "2i", 0.364, 0.9201, 0.6852], ["C", "2i", 0.4019, 0.6834, 0.1042], ["As", "2i", 0.0083, 0.8889, 0.1813], ["H", "2i", 0.0235, 0.2721, 0.4357], ["H", "2i", 0.0807, 0.0627, 0.4452], ["H", "2i", 0.1993, 0.6385, 0.7747], ["H", "2i", 0.0687, 0.541, 0.847], ["H", "2i", 0.1479, 0.4783, 0.3835], ["H", "2i", 0.1594, 0.4018, 0.6441], ["H", "2i", 0.1816, 0.4643, 0.2011], ["H", "2i", 0.2184, 0.1538, 0.3823], ["H", "2i", 0.2359, 0.7156, 0.5069], ["H", "2i", 0.2113, 0.5428, 0.9555], ["H", "2i", 0.3003, 0.2652, 0.7687], ["H", "2i", 0.3149, 0.2356, 0.0742], ["H", "2i", 0.3535, 0.0402, 0.1749], ["H", "2i", 0.3322, 0.8318, 0.3967], ["H", "2i", 0.3316, 0.8197, 0.6792], ["H", "2i", 0.3442, 0.3844, 0.3154], ["H", "2i", 0.3531, 0.2847, 0.5845], ["H", "2i", 0.3695, 0.0685, -0.0133], ["H", "2i", 0.3668, 0.667, 0.0054], ["H", "2i", 0.407, 0.9013, 0.7918], ["H", "2i", 0.4199, 0.7962, 0.0831], ["H", "2i", 0.4359, 0.6218, 0.4462], ["H", "2i", 0.4636, 0.9157, 0.6088], ["H", "2i", 0.4831, 0.4146, 0.8669]], "relaxed_in": "r²SCAN+rVV10", "starting_structure": "a calculated one from the Materials Project"}, "ground_state": {"method": "r²SCAN+rVV10", "program": "dft", "energy_above_hull_meV_per_atom": 79, "magnetic_order": "none"}, "notes_on_the_results": {"notes": ["Without the coupling, neither edge is a threefold level that lies clear of the other bands, so no split-off energy is given."]}, "run_times": {"this_property": ["r²SCAN single point, 2 runs (72 atoms): 6 s (18 k-points) and 23 s (60 k-points) on 16 vCPUs.", "r²SCAN single point with band energies, 2 runs (72 atoms, 18 k-points): 14 s (bands at 14 k-points) and 28 s (bands at 69 k-points) on 16 vCPUs (Intel Xeon).", "r²SCAN+SOC single point with band energies (72 atoms, 18 k-points, with a search for the band edges over many further k-points): 22 s on 16 vCPUs (AMD EPYC).", "Together these used 25 vCPU-minutes."]}}